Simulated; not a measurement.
{"material": "amorphous ZnSnO₃", "defect": "F in place of O", "method": "These results are calculated by density functional theory, in the hybrid HSE06 unless a key names another functional. The film is modelled by 6 periodic cells, with no surface, which were chosen from 8 for a low energy and a wide gap. First the learned potential PET-MAD-S 1.6 quenched them from the melt at about 60 K/ps, with springs to keep hot anions from pairing. r²SCAN then aged each by keeping whichever of over 100 local disturbances lowered it, and r²SCAN+rVV10 relaxed it to zero stress. Plain r²SCAN then relaxed its atoms once more. Each site is a random O atom of a cell. The film only relaxes about the defect, and isn't melted or annealed with it, so an impurity that was there during growth may be bonded otherwise. Our plane-wave PAW DFT code relaxed each charge at fixed volume and spin, first in r²SCAN (500 eV) from distorted starts and from the neighbouring charges' structures, and then in HSE06 (450 eV) from the best of those, at the k-point (¼, ¼, ¼), with Γ too for the band edges. Spin–orbit coupling and zero-point motion are left out. Charged cells have Kumagai and Oba's correction, and vertical levels that of Gake et al., both in our own code, with the film's dielectric constants from perturbation theory in r²SCAN, at Γ in one to three of its cells.", "known_error": "In our tests, mostly on vacancies, H and main-group guests in oxides and nitrides, a site's thermodynamic level in HSE06 moved by 0.05 eV in VASP at the same structures (root mean square), by 0.2 in a cell four times as large, and by 0.2 with 60% more starts, which moved a mean of six sites by 0.1. Most hardly moved, and a few by 1 eV or more. Those starts moved HSE06's vertical levels by 0.4 eV, and formation energies in both HSE06 and r²SCAN by 0.2, apart from two sites in Si₃N₄. Where we compared them, HSE06's gaps of such cells lay from about 1.5 eV under measured ones (SiO₂ and AlN) to about 1 over (Nb₂O₅), so whether a level near an edge is in a real film's gap isn't settled.", "check_against_measurements": "In HSE06, eleven vertical levels in amorphous oxides were 0.9 eV from measured absorption, photoemission and detrapping energies (root mean square), which misses our bar of 0.6, though an absorption also has the attraction that these leave out. The error in a change was 1.2 eV, against 2.1 for predicting none. HSE06's thermodynamic levels in two silicate glasses failed against redox potentials in melts: under 80% of pairs were in order, and changes were worse than predicting none. A melt compensates each charge and these cells don't, and the errors follow the defect's charge, by about 1 eV for each unit.", "definitions": "A level is the Fermi level at which two relaxed charges are equal in energy, whatever barrier lies between them. A vertical level keeps the atoms of its first charge, and has no attraction between electron and hole. Each method's edges are its own highest filled and lowest empty levels of the same cell with nothing added. They can be tail states, and they and the film's own traps can lie on the miscoordinated atoms that a fast quench leaves. U is the level at which a charge gains an electron less that at which it loses one. It is given only at sites where every carrier is on or beside the defect, so its mean needn't be the difference of the mean levels. A carrier counts as spread if under about half of it lies in a sphere of 15 atoms' volume. So small a cell can't hold a shallow, hydrogen-like state. A state with no unpaired electron is spin-restricted. Each method has its own state of each charge, which is the lowest that it found, except that one with a spread carrier has to be 0.7 eV lower to count, and one with a carrier trapped elsewhere 0.5 eV. Charges that weren't tried can be lower, as the film itself can trap further carriers. A bond is any contact within 0.45 Å of the covalent radii's sum that no third atom bridges at over 80°. Formation energies have the Fermi level at the method's own valence edge, and exchange atoms with F₂ molecules and O₂ molecules. They leave out what the glass itself gained, where undoing the defect shows a gain. An atom's spin or share is that in its Voronoi cell.", "charges_tried": ["+1", "0", "−1"], "site": "4 of 6", "place_angstrom": [1.73, 5.79, 3.19], "bonds_of_the_O_that_was_there_in_r2scan": "Zn at 1.98, Sn at 1.99, Sn at 2.07 Å", "the_host_cells_atoms_by_number_of_bonds_in_r2scan": {"O": {"2": 1, "3": 41, "4": 21}, "Sn": {"5": 6, "6": 15}, "Zn": {"3": 2, "4": 13, "5": 5, "6": 1}}, "structure_before_relaxing_made_from_the_r2scan_host": {"lattice_angstrom": [[10.878, 0.006, -0.156], [0.005, 10.866, -0.196], [-0.155, -0.196, 11.021]], "positions_angstrom": {"O1": [0.79, 6.66, 10.83], "O2": [7.21, 0.14, 10.57], "O3": [5.81, 7.88, 1.13], "O4": [3.27, 4.72, 0.95], "O5": [8.1, 3.41, 1.06], "O6": [7.41, 4.2, 3.84], "O7": [0.83, 9.95, 6.44], "O8": [6.06, 5.36, 0.5], "O9": [10.7, 8.04, 2.7], "O10": [5.82, 1.5, 4.81], "O11": [10.4, 9.46, -0.04], "O12": [7.5, 3.48, 9.47], "O13": [6.75, 4.44, 6.76], "O14": [9.87, 5.52, 4.72], "O15": [2.96, 7.8, 2.01], "O16": [8.99, 9.56, 7.73], "O17": [9.81, 4.6, 7.81], "O18": [7.84, 8.43, 10.53], "O19": [10.19, 10.76, 4.23], "O20": [3.3, 8.38, 7.54], "O21": [1.54, 9.89, 9.2], "O22": [3.86, 0.44, 8.86], "O23": [8.97, 5.85, 9.97], "O24": [3.76, -0.02, 6.11], "O25": [9.73, 0.83, 9.32], "O26": [2.49, 2.2, 0.4], "O27": [3.95, 6.12, 5.53], "O28": [7.35, 7.23, 4.54], "O29": [10.14, 4.3, 2.32], "O30": [4.91, 6.12, 2.88], "O31": [1.84, 1.92, 5.36], "O32": [6.5, 1.12, 7.86], "O33": [8.63, 6.58, 1.6], "O34": [1.5, 3.01, 2.9], "O35": [5.41, 2.82, 1.73], "O36": [4.01, 3.56, 3.97], "O37": [3.8, 2.98, 6.84], "O38": [7.75, 9.29, 2.17], "O39": [5.23, 10.65, 1.62], "O40": [3.5, 1.09, 3.16], "O41": [1.72, 4.1, 8.83], "O42": [4.67, 3.0, 9.84], "O43": [4.52, 8.79, 3.88], "O44": [7.25, 10.03, 5.17], "O45": [1.22, 1.34, 7.93], "O46": [6.4, 6.35, 9.11], "O47": [6.02, 8.67, 7.16], "O48": [8.35, 6.66, 7.02], "O49": [9.0, 1.54, 6.76], "O50": [5.23, 9.17, 9.79], "O51": [10.28, 2.73, 4.35], "O52": [3.89, 5.8, 8.02], "O53": [3.52, 7.13, 10.26], "O54": [10.76, 1.19, 1.8], "O55": [1.66, 10.2, 3.4], "O56": [9.75, 8.15, 5.33], "O57": [1.45, 4.71, 5.99], "O58": [1.88, 7.72, 5.15], "O59": [2.55, 10.08, 0.68], "O60": [0.76, 6.72, 7.92], "O61": [7.9, 1.26, 2.95], "O62": [10.71, 3.93, 10.73], "Sn63": [6.34, 3.48, 0.01], "Sn64": [9.3, 4.96, 0.64], "Sn65": [7.91, 8.45, 6.25], "Sn66": [0.55, 4.47, 4.11], "Sn67": [7.85, 5.16, 8.32], "Sn68": [3.32, 6.93, 3.86], "Sn69": [8.88, 9.98, 9.74], "Sn70": [2.45, 6.61, 6.84], "Sn71": [6.51, 9.68, 0.46], "Sn72": [4.84, 7.52, 8.68], "Sn73": [3.37, 2.98, 2.11], "Sn74": [4.36, 6.45, 0.9], "Sn75": [10.35, 0.28, 7.44], "Sn76": [3.89, 1.79, 5.08], "Sn77": [1.74, 3.07, 7.1], "Sn78": [3.5, 9.91, 2.43], "Sn79": [8.72, 3.0, 3.04], "Sn80": [0.16, 5.34, 9.41], "Sn81": [0.42, 9.03, 4.6], "Sn82": [2.56, 10.3, 7.49], "Sn83": [0.66, 1.23, 3.84], "Zn84": [7.7, 5.4, 5.32], "Zn85": [4.86, 2.05, 8.22], "Zn86": [1.83, 8.23, 10.15], "Zn87": [8.21, 1.94, 8.58], "Zn88": [8.4, 10.45, 3.55], "Zn89": [10.22, 6.28, 6.47], "Zn90": [2.9, 3.63, 10.24], "Zn91": [9.32, 8.44, 1.23], "Zn92": [9.17, 6.95, 3.56], "Zn93": [4.89, 4.78, 6.7], "Zn94": [0.6, 2.69, 0.96], "Zn95": [7.25, 1.08, 6.02], "Zn96": [5.64, 4.38, 3.31], "Zn97": [5.23, 9.6, 5.56], "Zn98": [7.25, 6.86, -0.06], "Zn99": [0.74, 10.53, 1.01], "Zn100": [2.76, 0.31, 10.47], "Zn101": [5.98, 1.25, 2.86], "Zn102": [1.1, 6.97, 1.72], "Zn103": [6.34, 7.88, 3.04], "Zn104": [5.85, 10.46, 8.57], "F105": [1.73, 5.79, 3.19]}}, "gap_in_hse06_ev": 2.5, "gap_in_r2scan_ev": 1.29, "levels": [{"charges": "+1/0", "above_valence_edge_in_hse06_ev": null, "below_conduction_edge_in_hse06_ev": null, "notes_on_hse06": ["Here there is no value, as a carrier is spread over the cell at charge 0."]}, {"charges": "0/−1", "above_valence_edge_in_hse06_ev": null, "below_conduction_edge_in_hse06_ev": null, "notes_on_hse06": ["Here there is no value, as a carrier is spread over the cell at charge 0 and −1."]}], "states_in_hse06": [{"charge": "+1", "unpaired_electrons": 0, "lowest_of_the_charges_tried_at_fermi_levels": "throughout the gap", "formation_energy_in_hse06_ev": -3.25, "formation_energy_in_r2scan_ev": -2.3, "correction_included_in_hse06_ev": 0.11, "bonds_of_the_added_F": "Sn at 2.07, Sn at 2.29 Å", "unpaired_electrons_tried_in_either_method": [0], "starts": {"HSE06": 1, "r²SCAN": 6}, "largest_force_ev_per_angstrom": 0.011, "relaxed_positions_of_atoms_that_moved_over_0.15_angstrom": {"Sn68": [3.46, 7.09, 3.91], "Zn86": [1.86, 8.19, 10.01], "Zn99": [0.73, 10.61, 0.82], "Zn102": [1.09, 7.24, 1.61]}}, {"charge": "0", "unpaired_electrons": 1, "carriers": "some spread over the cell", "bonds_of_the_added_F": "Sn at 2.08, Sn at 2.31 Å", "atoms_with_most_spin": [{"atom": "Sn77", "spin": 0.05, "from_the_added_atom_angstrom": 4.7, "bonds": "O at 1.98, O at 2.01, O at 2.02, O at 2.07, O at 2.11 Å"}], "unpaired_electrons_tried_in_either_method": [1], "starts": {"HSE06": 3, "r²SCAN": 9}, "largest_force_ev_per_angstrom": 0.015, "relaxed_positions_of_atoms_that_moved_over_0.15_angstrom": {"Sn68": [3.48, 7.09, 3.91], "Zn99": [0.73, 10.6, 0.84], "Zn102": [1.09, 7.22, 1.62]}}, {"charge": "−1", "unpaired_electrons": 0, "carriers": "some spread over the cell", "bonds_of_the_added_F": "Sn at 2.09, Zn at 2.22, Sn at 2.32 Å", "other_minima": [{"uncorrected_energy_over_this_in_hse06_ev": 0.62, "unpaired_electrons": 2}], "unpaired_electrons_tried_in_either_method": [0, 2], "starts": {"HSE06": 2, "r²SCAN": 17}, "largest_force_ev_per_angstrom": 0.008, "relaxed_positions_of_atoms_that_moved_over_0.15_angstrom": {"Sn68": [3.49, 7.09, 3.91], "Zn99": [0.74, 10.6, 0.86], "Zn102": [1.1, 7.2, 1.64]}}]}